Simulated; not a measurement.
{"formula": "In7IrVO8", "space_group": "F-43m", "property": "piezoelectric response", "method": {"name": "r²SCAN+U (U = 1 eV on V), from the Berry phases and stresses of strained cells, the Born charges and the vibrations at Γ, at 0 K, with those charges from Berry phases, and with the electronic permittivity in HSE06, in its magnetic order and averaged over that order's domains", "program": "dft", "known_error": "In our tests of r²SCAN on three crystals like wurtzite, d₃₃ was 2 to 20% from the measured one, and a soft crystal's coefficients, or those whose electrons' and atoms' parts largely cancel, can be much further off; none of those tests was on a magnet or was in r²SCAN+U."}, "notes": ["Perturbation theory here doesn't take r²SCAN with spin, so the electronic permittivity, on which k² and g rest in part, is HSE06's. In our tests HSE06's electronic permittivity was 5% below the measured one in MnO, and 7 to 25% below PBEsol+U's in four oxides.", "The coefficients are the independent ones of one structural domain, in Voigt's notation, with x along a and y in the plane of a and b. e is for a held strain, and d for a free crystal. Both change sign in the inverted crystal.", "The values leave out spin–orbit coupling.", "The remaining notes are on the crystal's structure and ground state.", "r²SCAN can choose the wrong magnetic order, or give one to a crystal that really has none."], "caution": "The crystal's structure or ground state is in some doubt; see the notes after the results.", "structure": {"cell": {"a": 10.186}, "sites": [["In", "4a", 0, 0, 0], ["In", "24g", 0.5009, 0.25, 0.25], ["Ir", "4c", 0.25, 0.25, 0.25], ["V", "4b", 0.5, 0.5, 0.5], ["O", "16e", 0.6023, 0.6023, 0.6023], ["O", "16e", 0.8801, 0.8801, 0.8801]], "relaxed_in": "r²SCAN", "starting_structure": "a calculated one from the Open Quantum Materials Database"}, "values": {"largest_longitudinal_e_C_per_m2": 0.47, "largest_longitudinal_d_pC_per_N": 6.5, "largest_shear_d_pC_per_N": 11.3, "size_of_hydrostatic_d_pC_per_N": 0.0, "largest_longitudinal_g_mV_m_per_N": 39.8, "largest_thickness_coupling_k2_percent": 0.8, "largest_shear_thickness_coupling_k2_percent": 2.8, "largest_clamped_film_e31f_C_per_m2": 0.62, "largest_harvesting_figure_GPa": 2.4, "e_C_per_m2": {"e14": -0.41}, "d_pC_per_N": {"d14": -11.3}, "elastic_constants_GPa": {"C11": 235, "C12": 81.0, "C44": 36.4}}, "ground_state": {"method": "r²SCAN", "program": "dft", "energy_above_hull_meV_per_atom": 0, "magnetic_order": "antiferromagnetic", "kind_of_order_is_decided_in_this_method": false}, "notes_on_the_results": {"notes": ["In r²SCAN the gap is under 0.3 eV, so the crystal was relaxed again in r²SCAN+U, with a U of 1 eV on V. These results are for that crystal, and the structure that is given is the one from which it began. The new cell is the same size, and its gap on the k-mesh is 0.68 eV.", "The longitudinal e is largest in size along [111], at −0.47 C/m². Of that, −0.18 comes from the electrons with the atoms held, and −0.29 from the atoms' shifts, to which the vibration at 381 cm⁻¹ (92% O, by kinetic energy) gives −0.38.", "A plate's most nearly longitudinal thickness vibration has a coupling k² of up to 0.8%, with the plate's normal along [111]. Along it, the static permittivity with the cell held is 18.0, and the stiffness against stretching is 181 GPa. A shear thickness vibration's k² is up to 2.8%, with the normal along [110]. Its motion is along (x, y, z) = (0.00, 0.00, 1.00), with an e of 0.41 C/m² in size and a stiffness at zero field of 36.4 GPa. The static permittivity along that normal is 18.0.", "In a film that its substrate holds in the plane, the transverse coefficient e₃₁,f, which is the charge on its faces for a stretch in the plane, is up to 0.62 C/m² in size, with the film's normal along (x, y, z) = (0.41, 0.41, 0.82). With that normal, e₃₁,f is +0.62 C/m² for a stretch along (x, y, z) = (0.71, −0.71, 0.00), against +0.23 for one across that. Of the +0.62, +0.24 comes from the electrons with the atoms held, and +0.38 from the atoms' shifts, to which the vibration at 381 cm⁻¹ (92% O, by kinetic energy) gives +0.50. The harvesting figure e₃₁,f²/ε is up to 2.4 GPa, with the normal along (x, y, z) = (0.41, 0.41, 0.81), where the film's relative permittivity is 18.2.", "In size, the largest longitudinal d is 6.5 pC/N, along [111]. The largest voltage coefficient g of a plate with electrodes on its faces, which is d over the free crystal's permittivity, both along its normal, is 39.8 mV m/N, along [111]. The largest shear coefficient of any cut is 11.3 pC/N in size, with the field along [001], and the shear in the plane normal to the field. The crystal isn't polar, so an equal pressure on all sides gives no polarisation.", "For comparison, the crystal was relaxed again and calculated wholly in PBEsol, with a U of 2.4 eV on V. Against the new cell's, its volume there is 0.4% smaller. Its gap on the k-mesh is then 0.40 eV. That gives a largest longitudinal e of 0.49 C/m² and d of 7.3 pC/N. That relaxation, and any run in PBEsol with phonons or Berry phases, count in this record's times, but not in its values.", "The remaining notes are on the crystal's structure and ground state.", "The magnetic order is undecided, since the orders that were compared may have ended in different structures or states.", "A distortion to a lower symmetry shifts atoms by up to 0.04 Å, which is averaged out in the structure that is given.", "The ground state's band edges weren't searched for again with spin–orbit coupling, so its gap with that may be too wide.", "Without a U, the gap in r²SCAN of a compound with moments on an open d shell can be several times too narrow."]}, "run_times": {"this_property": ["r²SCAN+U single point, 3 runs (34 atoms, spin-polarised): from 14 s (32 k-points) to 72 s (128 k-points) on 16 vCPUs, summing to 1.8 min.", "r²SCAN+U search for the lowest filling of the orbitals (34 atoms, 4 k-points, spin-polarised, light settings): 73 s on 4 vCPUs (Intel Xeon).", "r²SCAN+U relaxation, 2 runs (34 atoms, spin-polarised): 45 s (72 k-points, 2 steps) and 49 s (32 k-points, 8 steps) on 16 vCPUs.", "r²SCAN+U single point with band energies, 2 runs (34 atoms, 72 k-points, spin-polarised): 61 s (bands at 12 k-points) and 4.0 min (bands at 67 k-points) on 16 vCPUs (Intel Xeon).", "r²SCAN+U finite-difference Γ-point phonons with their ground state (34 atoms, 72 k-points, spin-polarised): 1.8 h on 16 vCPUs (Intel Xeon).", "r²SCAN+U single point with Berry-phase polarisation, 36 runs (34 atoms, spin-polarised): from 82 s (100 k-points) to 5.9 min (245 k-points) on 16 vCPUs, summing to 93 min.", "HSE06 single point (34 atoms, 3×3×3 k-mesh, spin-polarised): 16 min on 16 vCPUs (AMD EPYC).", "HSE06 DFPT permittivity and Born charges with their ground state (34 atoms, 3×3×3 k-mesh, further k-points of its own for the field's response, spin-polarised): 32 min on 32 vCPUs (AMD EPYC).", "PBEsol+U single point, 2 runs (34 atoms, 32 k-points, spin-polarised): 51 to 98 s each on 4 vCPUs (Intel Xeon).", "PBEsol+U single point (34 atoms, 128 k-points, spin-polarised): 51 s on 16 vCPUs (AMD EPYC).", "PBEsol+U search for the lowest filling of the orbitals (34 atoms, 4 k-points, spin-polarised, light settings): 1.9 min on 4 vCPUs (Intel Xeon).", "PBEsol+U relaxation, 2 runs (34 atoms, spin-polarised): 32 s (72 k-points, 2 steps) and 38 s (32 k-points, 6 steps) on 16 vCPUs (AMD EPYC).", "PBEsol+U single point with band energies, 2 runs (34 atoms, 72 k-points, spin-polarised): 33 s (bands at 16 k-points) and 59 s (bands at 73 k-points) on 16 vCPUs (AMD EPYC).", "PBEsol+U DFPT Γ-point phonons, permittivity and Born charges with their ground state (34 atoms, 72 k-points, further k-points of its own for the field's response, spin-polarised): 15 min on 16 vCPUs (AMD EPYC).", "PBEsol+U single point with Berry-phase polarisation, 7 runs (34 atoms, 245 k-points, spin-polarised): 2.3 to 6.0 min each on 16 vCPUs (Intel Xeon), summing to 26 min.", "Together these used 90 vCPU-hours."]}}